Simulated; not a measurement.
{"formula": "PbHgGa2I8", "space_group": "C2/m", "property": "relaxed structure and formation energy", "method": {"name": "r²SCAN+rVV10", "program": "dft"}, "notes": ["The values with spin–orbit coupling rest on a further run, with no atom moved. All the others leave it out. In our tests on four compounds of Pb, formation energies lay 0.12 eV per atom below measured enthalpies on average without the coupling, and 0.03 below with it.", "The hull is built from a list of measured and predicted phases of these elements, in the same method. Most of those were relaxed by a learned potential and then loosely by DFT, which in a few left the potential's cell as it was.", "Without spin–orbit coupling, which lowers free atoms of Tl, Pb, Bi and Po, the cohesive energy is too high.", "A label such as I1 counts that element's sites, in the structure's order.", "Our list of phases has no other structure of this formula, so none was compared.", "Without spin–orbit coupling, the gap in r²SCAN+rVV10 of a compound of Pb, Bi or Po can be far wider than the real one, as it is in PbTe and Bi₂Te₃.", "With spin–orbit coupling a gap in r²SCAN+rVV10 is usually too narrow, so it needn't be nearer the real one than the gap without."], "caution": "Some of these results are doubtful; see the notes after them.", "values": {"formation_energy_eV_per_atom": -0.488, "energy_above_hull_meV_per_atom": 67, "cohesive_energy_eV_per_atom": 2.28, "band_gap_eV": 1.81, "gap_is_direct": false, "least_direct_gap_eV": 1.98, "density_g_per_cm3": 5.11, "volume_Å3_per_atom": 42.28, "magnetic_order": "none", "formation_energy_with_spin_orbit_eV_per_atom": -0.451, "band_gap_with_spin_orbit_eV": 1.57, "least_direct_gap_with_spin_orbit_eV": 1.69, "dimensions_of_bonding": 3, "is_polar": false, "nearest_neighbours_Å": {"Ga–I": 2.53, "Pb–I": 3.26, "Hg–I": 3.89}, "neighbours": {"Pb": "6 I (4 at 3.26 and 2 at 3.31 Å) [PbI₆ octahedron, angles 78 to 102°]", "Hg": "6 I (4 at 3.89 and 2 at 4.30 Å) [6 more I at 4.75 to 4.78 Å]", "Ga": "4 I (1 at 2.53, 1 at 2.57 and 2 at 2.59 Å) [GaI₄ tetrahedron, angles 99 to 114°]", "I1": "1 Ga at 2.57 Å, 1 Pb at 3.31 Å (Ga–I–Pb 104°) and 1 Hg at 4.30 Å", "I2": "1 Ga at 2.53 Å", "I3": "1 Ga at 2.59 Å, 1 Pb at 3.26 Å (Ga–I–Pb 119°) and 1 Hg at 3.89 Å"}, "lowest_mixture_of_other_formulas": [{"formula": "HgGaI4", "space_group": "P-1", "share_of_atoms": 0.5, "formation_energy_eV_per_atom": -0.475, "structure_is_by_analogy": true}, {"formula": "PbGa2I6", "space_group": "R3", "share_of_atoms": 0.375, "formation_energy_eV_per_atom": -0.604, "structure_is_from": "Alexandria"}, {"formula": "PbI2", "space_group": "P6_3mc", "share_of_atoms": 0.125, "formation_energy_eV_per_atom": -0.732, "structure_is_from": "the Materials Project"}], "energy_above_that_mixture_meV_per_atom": 67}, "structure": {"cell": {"a": 12.45, "b": 8.646, "c": 10.378, "beta": 114.72}, "sites": [["Pb", "2a", 0, 0, 0], ["Hg", "2c", 0, 0, 0.5], ["Ga", "4i", 0.4113, 0, 0.1905], ["I", "4i", 0.2417, 0, 0.941], ["I", "4i", 0.3228, 0, 0.3698], ["I", "8j", 0.0579, 0.2716, 0.2373]], "relaxed_in": "r²SCAN+rVV10", "before_relaxation": {"source": "a calculated one from the Alexandria database", "space_group": "C2/m", "cell": {"a": 12.539, "b": 8.59, "c": 11.855, "beta": 96.88}, "sites": [["Pb", "2a", 0, 0, 0], ["Hg", "2c", 0, 0, 0.5], ["Ga", "4i", 0.3753, 0, 0.1868], ["I", "4i", 0.2611, 0, 0.9877], ["I", "4i", 0.2644, 0, 0.3522], ["I", "8j", 0.0066, 0.2595, 0.2054]]}}, "notes_on_the_results": {"notes": ["DFT reaches this structure both by itself and after a learned potential has taken the relaxation's first steps. No distortion of lower symmetry was looked for, except any that an order of spins or orbitals brings, so the crystal may be unstable against one.", "The crystal's relaxation moved far from the starting structure.", "Through its 6 I, Pb shares faces with 2 Hg, and corners with 6 Ga. Through its 6 I, Hg shares faces with 2 Pb, and corners with 6 Ga. Through its 4 I, Ga shares corners with 3 Pb and 3 Hg.", "The formation energy is relative to fcc Pb, solid Hg, α-Ga and solid I₂.", "No moments survive from a start with parallel spins.", "The band gap is indirect, from the zone-boundary point k = (0.5, 0.5, −0.5) to the zone-boundary point k = (0, 0, 0.5). The least direct gap lies at the zone-boundary point k = (0, 0, 0.5). Here k is in the reciprocal axes of the conventional cell."], "on_the_method": {"known_error": "On compounds with a large volume per atom in our tests, it missed measured formation enthalpies by 0.06 eV per atom and volumes by 1.7% on average. Its competing phases and elements may have used any of our builds. Put on one zero, their energies agreed within 0.13 meV per atom in nine of ten, but about one magnetic run in fifty ended in another state."}}, "run_times": {"relaxation_and_ground_state": ["The learned potential PET-MAD, first guess at the structure, which DFT may not use (12 atoms): 13 s on 4 vCPUs (AMD EPYC).", "r²SCAN+rVV10 single point, 3 runs (12 atoms): from 13 s (12 k-points) to 32 s (18 k-points, spin-polarised) on 4 vCPUs (Intel Xeon), summing to 73 s.", "r²SCAN+rVV10 relaxation, 5 runs (12 atoms): from 4 s (15 k-points, 2 steps) to 37 s (18 k-points, 12 steps) on 16 vCPUs, summing to 1.7 min.", "r²SCAN+rVV10 single point with band energies, 2 runs (12 atoms, 18 k-points): 14 s (bands at 67 k-points) and 18 s (bands at 38 k-points) on 16 vCPUs (Intel Xeon).", "r²SCAN+rVV10+SOC single point with band energies, 2 runs (12 atoms, 12 k-points): 24 s (with a search for the band edges over many further k-points) and 28 s (bands at 11 k-points) on 16 vCPUs (Intel Xeon).", "Together these used 56 vCPU-minutes."]}}